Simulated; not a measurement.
{"formula": "MgV2O6", "space_group": "Pbcn", "property": "band gap", "method": {"name": "HSE06, without phonons or spin–orbit coupling, but for the values that name the coupling", "program": "dft", "known_error": "In our tests on 25 oxides of early transition metals to which it gave 2 to 4 eV, HSE06 missed the measured gap, mostly an edge of absorption, by 0.4 eV on average, and was usually too wide."}, "notes": ["HSE06's band edges were sought on its k-mesh, at points where the ground state's bands lie at or near their edges, and where its own levels pointed to a narrower gap. So a place that symmetry doesn't fix is usually taken from those bands, and is only rough.", "Coordinates of k are in the reciprocal axes of the conventional cell.", "The remaining notes are on the crystal's structure and ground state.", "A real form can lie above another if it is made at high pressure or temperature. DFT can also misrank two forms, as r²SCAN puts rutile above anatase, and hcp Co above bcc."], "caution": "The crystal's structure or ground state is in some doubt; see the notes after the results.", "structure": {"cell": {"a": 13.549, "b": 5.571, "c": 4.799}, "sites": [["Mg", "4c", 0, 0.1828, 0.25], ["V", "8d", 0.1624, 0.3154, 0.7452], ["O", "8d", 0.0837, 0.1219, 0.6021], ["O", "8d", 0.0987, 0.401, 0.0476], ["O", "8d", 0.2464, 0.3618, 0.4021]], "relaxed_in": "r²SCAN", "starting_structure": "a calculated one from the Materials Project"}, "values": {"band_gap_eV": 3.56, "gap_type": "indirect", "valence_top_at": "Γ", "conduction_bottom_at": "near k = (0, 0.36, 0)", "least_direct_gap_eV": 3.62, "least_direct_gap_at": "near k = (0, 0.25, 0)", "band_gap_with_spin_orbit_eV": 3.56}, "ground_state": {"method": "r²SCAN", "program": "dft", "energy_above_hull_meV_per_atom": 21, "band_gap_eV": 2.48, "magnetic_order": "none"}, "notes_on_the_results": {"notes": ["Spin–orbit coupling doesn't change the gap in r²SCAN on this structure, and so is taken not to change HSE06's.", "The remaining notes are on the crystal's structure and ground state.", "The crystal lies 21 meV per atom above another structure of this formula, one built by analogy with a form of NiV₂O₆, in space group C2/c."]}, "run_times": {"this_property": ["HSE06 single point with band energies (36 atoms, 24 k-points, bands at 2 k-points): 1.8 min on 16 vCPUs (AMD EPYC).", "r²SCAN+SOC single point with band energies (36 atoms, 24 k-points, with a search for the band edges): 21 min on 16 vCPUs (AMD EPYC).", "Together these used 6.1 vCPU-hours.", "Of these, the runs added for a study of the band edges with spin–orbit coupling used 5.6 vCPU-hours."]}}